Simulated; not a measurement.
{"property": "core-level binding energies and their shifts (XPS)", "surface": "bare GaN(10-10)", "species": "O3 (ozone), adsorbed whole. 1 of its O is bonded to 1 Ga of the surface; 1 of its O is bonded to 1 N of the surface.", "structure_from": "r²SCAN+rVV10 in our DFT code relaxed it, after a search with a learned potential. It's the lowest structure found in which the adsorbate stays whole, but the search also met a lower product of a reaction. In that functional it lies at -2.69 eV from the clean slab and the free adsorbate.", "series": ["Core levels after adsorption of oxidants on bare GaN(10-10), changing the oxidant", "Core levels after adsorption of O3 on the bare nonpolar faces of hexagonal semiconductors, changing the compound", "Core levels after adsorption of O3 on GaN(10-10), changing how the surface is ended"], "slab": "The slab was cut from the bulk crystal, with 4 bilayers and a bare, relaxed back. The lowest 2 are held. Here its cell has 48 Ga, 48 N and 3 O in all, on 0.99 nm², which makes 1.01 of the added species per nm².", "definition": "A binding energy is the energy that takes one electron out of that atom's core shell, with the other electrons relaxed and the nuclei held, as in the main line of an X-ray photoelectron spectrum (XPS). It counts from the clean face's vacuum level, with the substrate's own lines held where they are on the clean face, as spectra are aligned in practice. A measured spectrum counts from the sample's Fermi level, and so lies several eV lower, so it's the distances between the lines here, the substrate's included, that compare with one. A shift is this line less the other, so that a positive one is a higher binding energy. Its initial-state part is the change in the depth of the shell's Kohn–Sham level without a hole, and its final-state part is the rest, which is negative where the hole is better screened. Satellites, multiplets and vibrations are left out.", "method": "Plane-wave PAW DFT in VASP 6.6.1, in r²SCAN, HSE06 and PBEsol, all on that one structure, with a cutoff of 450 eV, real-space projectors, Gaussian smearing of 0.05 eV, the Γ point, and the Coulomb kernel cut off across the vacuum. The PAW files are Ga_d, N_GW and O. Each energy is the difference of two self-consistent total energies, with and without the hole (ΔSCF). The hole is spherical and has no spin, and the rest of the core is frozen. The runs have no spin. The electron leaves the slab. Our own classical correction turns the thin slab, with a hole in every cell, into a thick solid with one hole. It treats the hole as a charge in a layered dielectric (after Komsa and Pasquarello, Phys. Rev. Lett. 110, 095505, 2013), whose permittivity is the slab's own answer to a field in r²SCAN. With a hole the bands' fillings are held, with few or no empty bands, so VASP's warnings of too few bands and of their order are expected. The energy is minimised until a step gains under 3 meV, or for at most 16 steps (twice, if those still gain over 30), in PBEsol from the ground state's orbitals, and then in each other functional from the last one's. That aims at the state which grows out of the ground state, though where the hole pulls an empty level down, electrons can drift into it. Charges are Bader's, from critic2, and count the hole's own. They're only a rough guide to a shift, since a hole makes its atom's basin swell, and the border between two atoms of one element moves easily. So a species' gain of Bader electrons overstates what the hole draws from the slab, most of all where its atom is bonded to the surface. A bond here is a distance within about 0.4 Å of the sum of two covalent radii.", "scale": "The calculation gives only differences, so each functional is made to match one measured line of each element, which no shift depends on: O 1s at 539.9 eV in H2O gas (as given by Ozaki et al., 2016); Ga 2p3/2 at 1116.4 eV from the Fermi level in gallium (as given by the X-Ray Data Booklet), with HSE06 made to match r²SCAN on GaMe3 gas instead; N 1s at 405.52 eV in NH3 gas (as given by Jana and Herbert, 2023). ", "known_errors": "Our lab check was on OH, water and small molecules on oxides, half of them on TiO₂. r²SCAN missed 14 measured shifts between two lines of one element in one sample by 0.30 eV on average, or 11% of their mean size (HSE06 by 0.31 eV and PBEsol by 0.29 eV), and by 1.1 at most, and had the right sign in 14 of the 14 of 0.2 eV or more. It missed 4 distances between lines of unlike elements by 0.34 eV on average, or 0.16% (HSE06 by 0.26 eV and PBEsol by 0.53 eV), and by 0.5 at most. That met our own marks. It had no case like this one, with such a species on this sort of substrate, so these values' errors may be larger. The scale of Ga is set in a metallic crystal, and carries over to other materials less well. On such scales r²SCAN's binding energies of gases were off from measurements by -0.1 to +0.1 eV for Sn, -1.2 to -0.3 eV for Ti, -1.1 to -0.3 eV for Cr, +0.3 to +0.4 eV for Fe and +0.2 to +0.9 eV for Co (at most 0.3%), and no other element was tested. A distance between such a line and another element's has that error too, and shifts between like compounds should be surer. On the molecules by which we chose the PAW files, r²SCAN's shifts differed on average from those of all-electron PySCF, whose whole core relaxes, by 0.03 eV for O (2%; 8 molecules; 0.05 eV in the final-state part alone), 0.04 eV for Ga (2%; 4 molecules; 0.29 eV in the final-state part alone) and 0.04 eV for N (1%; 8 molecules; 0.02 eV in the final-state part alone). In tests on a few insulators and semiconductors, a line moved by 0.03 eV on average and 0.16 at most with the holes twice as far apart, at the same coverage (21 holes, in PBEsol); by 0.03 eV on average and 0.10 at most with a thicker slab (9 holes, in PBEsol); by 0.01 eV on average and 0.08 at most with a finer k-mesh (15 holes, in PBEsol); by 0.03 eV on average and 0.13 at most with a cutoff of 600 eV and exact projectors (9 holes, in r²SCAN). Between our thin slabs of one compound, the distance of the substrate's own lines from each other varies by up to about 0.4 eV (0.7 in SrTiO₃). No shift of a surface species from a free molecule was checked against measurements, and such a one also has the error of the face's vacuum level. The lines are for this coverage, and include the field of the species in the other cells. In three PBEsol tests outside metals, a quarter of the coverage moved a line by 0.14 to 0.37 eV, or 14 to 27% of the species' change to the vacuum level. A line also depends on its structure: bonds 0.02 Å shorter moved one molecule's Hf 4f by 0.22 eV.", "substrate": {"about": "Its own lines are of a hole on one atom near the clean slab's middle, which is only 5 Å under its outermost atoms, moved by their initial-state shifts to the mean of that element's atoms there.", "binding_energy_eV": {"Ga 2p3/2": {"r²SCAN": 1121.56, "HSE06": 1121.52, "PBEsol": 1121.49}, "N 1s": {"r²SCAN": 401.79, "HSE06": 401.79, "PBEsol": 402.08}}, "electronic_permittivity_in_the_slab's_middle_in_r²SCAN": 5.9, "change_of_the_vacuum_level_from_the_clean_face's_in_r²SCAN_eV": 0.81}, "lines": [{"line": "O 1s", "atom": "O1", "which_is": "O in O3, bonded to O, and to N of the surface", "atoms_like_it_with_itself": 1, "bond_lengths_ang": {"O": [1.49], "surface N": [1.44]}, "height_over_the_clean_face's_outermost_heavy_atom_ang": 1.3, "doubt": "Its energy was slow to settle, probably as electrons drifted into a level that the hole pulls down. So every functional's value may include some or all of that transfer, and a measured line may be split, or lie higher. ", "binding_energy_eV": {"r²SCAN": 537.94, "HSE06": 538.04, "PBEsol": 538.02}, "shifts": [{"from": "free O3's O bonded to O", "eV": {"r²SCAN": -3.81, "HSE06": -3.72, "PBEsol": -3.75}, "initial-state_part_in_r²SCAN_eV": -0.87, "final-state_part_in_r²SCAN_eV": -2.94}], "in_r²SCAN": {"bader_charge_without_and_with_the_hole_e": [-0.28, -0.17], "species'_gain_of_bader_electrons_with_the_hole": 0.54, "correction_for_the_hole's_images_already_included_eV": 3.24}}, {"line": "O 1s", "atom": "O2", "which_is": "O in O3, bonded to O, and to Ga of the surface", "atoms_like_it_with_itself": 1, "bond_lengths_ang": {"O": [1.42], "surface Ga": [1.85]}, "height_over_the_clean_face's_outermost_heavy_atom_ang": 1.8, "doubt": "Its energy was slow to settle, probably as electrons drifted into a level that the hole pulls down. So every functional's value may include some or all of that transfer, and a measured line may be split, or lie higher. ", "binding_energy_eV": {"r²SCAN": 536.6, "HSE06": 536.65, "PBEsol": 536.72}, "shifts": [{"from": "free O3's O bonded to O", "eV": {"r²SCAN": -5.15, "HSE06": -5.11, "PBEsol": -5.05}, "initial-state_part_in_r²SCAN_eV": -2.45, "final-state_part_in_r²SCAN_eV": -2.7}], "in_r²SCAN": {"bader_charge_without_and_with_the_hole_e": [-0.56, -0.3], "species'_gain_of_bader_electrons_with_the_hole": 0.42, "correction_for_the_hole's_images_already_included_eV": 3.31}}, {"line": "O 1s", "atom": "O3", "which_is": "O in O3, bonded to 2 O", "atoms_like_it_with_itself": 1, "bond_lengths_ang": {"O": [1.42, 1.49]}, "height_over_the_clean_face's_outermost_heavy_atom_ang": 2.1, "doubt": "Its energy was slow to settle, probably as electrons drifted into a level that the hole pulls down. So every functional's value may include some or all of that transfer, and a measured line may be split, or lie higher. ", "binding_energy_eV": {"r²SCAN": 538.3, "HSE06": 538.46, "PBEsol": 538.41}, "shifts": [{"from": "free O3's O bonded to 2 O", "eV": {"r²SCAN": -8.99, "HSE06": -9.06, "PBEsol": -8.84}, "initial-state_part_in_r²SCAN_eV": -5.57, "final-state_part_in_r²SCAN_eV": -3.42}], "in_r²SCAN": {"bader_charge_without_and_with_the_hole_e": [-0.08, -0.01], "species'_gain_of_bader_electrons_with_the_hole": 0.49, "correction_for_the_hole's_images_already_included_eV": 3.26}}, {"line": "Ga 2p3/2", "atom": "Ga4", "which_is": "surface Ga bonded to 3 N, and to O of the species", "atoms_like_it_with_itself": 1, "bond_lengths_ang": {"N": [1.91, 1.92, 1.98], "species O": [1.85]}, "height_over_the_clean_face's_outermost_heavy_atom_ang": 0.0, "binding_energy_eV": {"r²SCAN": 1122.01, "HSE06": 1122.02, "PBEsol": 1121.91}, "shifts": [{"from": "the substrate's own line", "eV": {"r²SCAN": 0.45, "HSE06": 0.51, "PBEsol": 0.42}, "initial-state_part_in_r²SCAN_eV": 0.14, "final-state_part_in_r²SCAN_eV": 0.31}], "in_r²SCAN": {"bader_charge_without_and_with_the_hole_e": [1.68, 2.0], "correction_for_the_hole's_images_already_included_eV": 3.08}}, {"line": "N 1s", "atom": "N5", "which_is": "surface N bonded to 3 Ga, and to O of the species", "atoms_like_it_with_itself": 1, "bond_lengths_ang": {"Ga": [1.93, 1.94, 1.98], "species O": [1.44]}, "height_over_the_clean_face's_outermost_heavy_atom_ang": -0.1, "binding_energy_eV": {"r²SCAN": 403.46, "HSE06": 403.54, "PBEsol": 403.69}, "shifts": [{"from": "the substrate's own line", "eV": {"r²SCAN": 1.67, "HSE06": 1.76, "PBEsol": 1.61}, "initial-state_part_in_r²SCAN_eV": 1.15, "final-state_part_in_r²SCAN_eV": 0.52}], "in_r²SCAN": {"bader_charge_without_and_with_the_hole_e": [-0.91, -0.82], "correction_for_the_hole's_images_already_included_eV": 3.11}}], "agreement_of_the_functionals": {"shifts_whose_sign_they_agree_on": 5, "shifts_whose_sign_they_disagree_on": 0, "their_mean_span": "0.13 eV, or 3% of the shifts' mean size"}, "clean_face's_top_atoms'_binding_energies_in_r²SCAN_eV": ["N bonded to 3 Ga, 0.0 Å deep: 400.98", "Ga bonded to 3 N, 0.3 Å deep: 1122.21", "Ga bonded to 4 N, 0.8 Å deep: 1121.22", "N bonded to 4 Ga, 0.9 Å deep: 402.21"], "structure": {"about": "In Å, with z along the outward normal. The atoms with lines are numbered, and the rest of the species and the slab's nearest atoms follow.", "cell_ang": [[10.845, 0.0, 0.0], [-4.937, 9.095, 0.0], [0.0, 0.0, 22.0]], "atoms": ["O1 0.00 0.00 0.00", "O2 1.16 -1.97 0.54", "O3 -0.06 -1.28 0.76", "Ga4 1.12 -2.09 -1.31", "N5 0.15 -0.36 -1.39", "N 2.80 -1.89 -2.20", "N 0.01 -3.39 -2.19", "Ga -1.60 -0.59 -2.17", "Ga 1.31 0.98 -2.17", "N -1.23 -1.11 -4.04", "N 1.54 0.39 -4.04", "Ga -1.20 5.50 -2.11", "N -2.47 1.14 -2.19", "Ga -4.02 3.98 -2.10", "N 0.33 2.65 -2.19", "Ga 3.80 -0.43 -1.54", "Ga 2.47 -1.32 -4.06", "Ga -0.30 -2.82 -4.06", "N -2.64 -1.88 -1.31", "Ga -1.76 -3.44 -1.54", "N -2.31 4.19 -1.33", "N 2.95 1.15 -1.31", "Ga -1.46 2.62 -1.55"]}, "run_times": ["the ground state of a slab in VASP, in PBEsol and then r²SCAN and then HSE06, with its answer to a field (99 atoms): 1,574 s on 16 vCPUs (Intel Xeon).", "a core hole of a slab in VASP, in PBEsol and then r²SCAN and then HSE06, 5 runs (99 atoms): 859 to 1,589 s each on 16 vCPUs (AMD EPYC, Intel Xeon)."]}